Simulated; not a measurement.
{"formula": "Rb3Np2VS6", "space_group": "C2/m", "property": "band gap", "method": {"name": "HSE06, without phonons or spin–orbit coupling", "program": "dft", "known_error": "We have no test on such magnets, and in our tests on four magnetic dioxides of actinides HSE06 missed the measured gap by 0.3 eV on average."}, "notes": ["HSE06's band edges were sought on its k-mesh, at points where the ground state's bands lie at or near their edges, and where its own levels pointed to a narrower gap. So a place that symmetry doesn't fix is usually taken from those bands, and is only rough.", "HSE06 can open a false gap in a magnetic chalcogenide, pnictide or intermetallic compound of V, Cr, Fe, Co or Ni that is really a metal, or make a real gap far too wide: in one of our tests three times the measured one.", "HSE06 with spin–orbit coupling isn't set up here for magnets.", "Spin–orbit coupling, which is left out, splits a partly filled f shell, and may change this gap markedly.", "Coordinates of k are in the reciprocal axes of the conventional cell.", "The remaining notes are on the crystal's structure and ground state.", "A partly filled 5f shell has several states in r²SCAN, and a calculation can end in one that is up to 0.1 eV per atom above the lowest, with another gap and another ranking of the magnetic orders.", "The ground state's moments on neptunium are the spins alone, without the orbital moments that spin–orbit coupling brings. The real moments on neptunium, and their order, may be quite different, or they may vanish.", "The ground state's two gaps alone don't show whether spin–orbit coupling has inverted the bands.", "Without a U, r²SCAN+rVV10 can turn an insulating sulfide or selenide with moments into a metal, as r²SCAN did GaV₄S₈ in our tests, though most such metals had no gap in HSE06 either.", "r²SCAN+rVV10 can give a metal moments that are too large, or that the real one lacks, and can choose the wrong order."], "caution": "Some of these results are doubtful; see the notes after them.", "values": {"band_gap_eV": 1.22, "gap_type": "direct", "valence_top_at": "near k = (0.33, 1, −0.27)", "conduction_bottom_at": "near k = (0.33, 1, −0.27)", "least_direct_gap_eV": 1.22, "band_gap_with_spin_orbit_eV": null}, "structure": {"cell": {"a": 6.932, "b": 11.906, "c": 7.932, "beta": 106.57}, "sites": [["Rb", "2a", 0, 0, 0], ["Rb", "4g", 0, 0.3318, 0], ["Np", "4h", 0, 0.1673, 0.5], ["V", "2d", 0, 0.5, 0.5], ["S", "4i", 0.2482, 0, 0.6908], ["S", "8j", 0.2231, 0.3413, 0.6899]], "relaxed_in": "r²SCAN+rVV10", "starting_structure": "a calculated one from the Alexandria database"}, "ground_state": {"method": "r²SCAN+rVV10", "program": "dft", "energy_above_hull_meV_per_atom": 37, "band_gap_eV": 0.0, "band_gap_with_spin_orbit_eV": 0.08, "magnetic_order": "ferromagnetic", "kind_of_order_is_decided_in_this_method": false}, "notes_on_the_results": {"notes": ["Both edges belong to the majority spin.", "The valence bands are as high at a point near k = (0.67, 0, −0.53), to within 0.01 eV.", "HSE06's state is the lower of two that were found with the d or f orbitals filled differently, by 7 meV per atom.", "The structure was relaxed as a metal's, since r²SCAN+rVV10 leaves it no gap.", "The remaining notes are on the crystal's structure and ground state.", "The magnetic order is undecided, since the lowest states are too close to rank with confidence.", "The ground state's Fermi level lies about 0.3 eV below a gap of about 0.5 eV, with 1 hole between them for every 12 atoms. r²SCAN puts the filled 5f levels of neptunium too high and the empty ones too low, which can close a gap, and then makes its magnetic order unreliable."]}, "run_times": {"this_property": ["HSE06 single point with band energies (12 atoms, 48 k-points, bands at 5 k-points, spin-polarised): 8.0 min on 16 vCPUs (Intel Xeon).", "HSE06 single point with band energies (12 atoms, 48 k-points, bands at 5 k-points, spin-polarised): 39 min on 32 vCPUs (Intel Xeon).", "PBEsol+U single point, 3 runs (12 atoms, 12 k-points, spin-polarised): 37 s to 2.3 min each on 4 vCPUs (Intel Xeon), summing to 3.7 min.", "PBEsol+U search for the lowest filling of the orbitals (12 atoms, 12 k-points, spin-polarised, light settings): 12 min on 4 vCPUs (Intel Xeon).", "Together these used 24 vCPU-hours."]}}